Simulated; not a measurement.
{"formula": "CsNiVBr6", "space_group": "C2", "property": "band gap", "method": {"name": "HSE06, without phonons or spin–orbit coupling", "program": "dft", "known_error": "In our tests on 44 magnetic insulators of 3d metals, HSE06 missed the measured gap, mostly an edge of absorption, by 0.7 eV on average, and was usually too wide."}, "notes": ["The least direct gap is taken within one spin.", "Excitations within a partly filled d shell can absorb light far below this gap.", "Coordinates of k are in the reciprocal axes of the conventional cell.", "The remaining notes are on the crystal's structure and ground state.", "The crystal's structure is within 0.1 Å of space group P312.", "r²SCAN+U+rVV10 can choose the wrong magnetic order, or give one to a crystal that really has none.", "With a U, an order of the d orbitals can distort a crystal far more than it really does."], "caution": "The crystal's structure or ground state is in some doubt; see the notes after the results.", "values": {"band_gap_eV": 2.56, "gap_type": "indirect", "valence_top_at": "Γ", "conduction_bottom_at": "zone-boundary point k = (0, 1, 0)", "least_direct_gap_eV": 2.62, "least_direct_gap_at": "zone-boundary point k = (0, 1, 0)", "sizes_of_the_largest_moments_within_atomic_spheres_μB": {"V": 1.84, "Ni": 1.64}}, "structure": {"cell": {"a": 6.571, "b": 11.364, "c": 8.171, "beta": 90.35}, "sites": [["Cs", "2a", 0, 0, 0], ["Ni", "2b", 0, 0.6671, 0.5], ["V", "2b", 0, 0.3317, 0.5], ["Br", "4c", 0.1316, 0.4999, 0.6798], ["Br", "4c", 0.1815, 0.1833, 0.6783], ["Br", "4c", 0.1815, 0.8194, 0.6779]], "relaxed_in": "r²SCAN+U+rVV10 (U = 2.4 eV on Ni and 1 eV on V)", "starting_structure": "a calculated one from the Alexandria database"}, "ground_state": {"method": "r²SCAN+U+rVV10", "program": "dft", "energy_above_hull_meV_per_atom": 64, "band_gap_eV": 1.35, "magnetic_order": "ferrimagnetic"}, "notes_on_the_results": {"notes": ["Both edges belong to the spin of the negative moments.", "The remaining notes are on the crystal's structure and ground state.", "The crystal's relaxation began in space group P312 with 9 atoms in the primitive cell, and didn't keep that symmetry."]}, "run_times": {"this_property": ["HSE06 single point with band energies (9 atoms, 24 k-points, bands at 2 k-points, spin-polarised): 53 s on 16 vCPUs (Intel Xeon)."]}}